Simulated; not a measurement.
{"what": "Modifying a surface, as before an etch: added H, on bare GaAs(110)", "coverage": "6 H atoms in the cell, which is 4.4 per nm², or 1 for each (1×1) cell of the unreconstructed face", "series": "The coverage changes, through 2, 4, 6, 8, 12, 16, 18 and 24 in the cell.", "method": "Plane-wave PAW DFT in our DFT code, with a smooth cutoff centred on 570 eV, a Γ-centred 3×3 mesh, a dipole correction, and Gaussian smearing of 0.02 eV, extrapolated to zero. Slabs and gases were relaxed in r²SCAN+rVV10. RPBE, rev-vdW-DF2 and HSE06 are single points on the r²SCAN+rVV10 structures and lattice, and of those only rev-vdW-DF2 has dispersion. The cell keeps the untreated lattice, so a modified layer can be strained. Energies have no zero-point, thermal or spin–orbit terms, and none is a barrier. Each slab's energy had a search for lower electronic states, spin-polarised ones included (a lighter one in HSE06). Each gas is the lowest of a few shapes, in each functional's own lowest spin, which needn't be the measured ground state.", "starting_surface": "Ga₃₀As₃₀, over 135.3 Å². The slab was cut from the bulk crystal, with 5 atomic layers and a bare, relaxed back. The lowest 2 are held.", "search": "Basin hopping with short anneals, on the learned potentials PET-MAD-XS and PET-MAD-S (1.6), which have no spin, tried 8,912 structures, with the added atoms on the surface, in its bonds and beneath it. The lowest structures on like materials and with other added elements were also tried here, first on a learned potential. The surface's own atoms could move, but none was added or lost. A structure didn't count if a molecule had come off (but for a hydride that hydrogen bonds hold), if two like added atoms had bonded, if one lay among the held atoms, or if it stood over 6 Å above the starting top. DFT calculated 16 of them and relaxed 8, with PET-MAD-S choosing the optimiser's steps. The lowest in this cell needn't be the real surface's form, nor one that it can reach.", "known_errors": "This kind's check against measurements passed for structures, and missed for energies and levels. In r²SCAN+rVV10, 25 bond lengths of adatoms on metals, Si and Ge were off by a mean 1.3% (0.03 Å), and the commonest site was right in all 30 layers, though for I on Ni(100) the lowest structure was a rebuilt one, and not the measured overlayer. It overbound H, O, Cl and I on metals by a mean 12% of the bond to the free atom (0.41 eV in 14 cases, against a mark of 8%), and by 28% in the four with a halogen. On those 14, rev-vdW-DF2 erred by 12% and RPBE by 5%. They take the lowest calculated coverage, which can be below the measured one. In r²SCAN+rVV10, eight changes of a work function, ionisation energy or electron affinity were off by a mean 38% (0.51 eV, against a mark of 25%), and 11 of 12 measured signs were right. The largest error was 87% (2.6 eV), for O on diamond, where the search found a rebuilt layer that the real surface needn't have. No binding energy was checked on a semiconductor. Against nine measured enthalpies of reactions among main-group gases, the bare electronic energies were off by a mean 2% (0.16 eV) in r²SCAN+rVV10, 8% in RPBE, 5% in rev-vdW-DF2 and 2% in HSE06. Against four of tungsten's fluorides, which also lack spin–orbit coupling, r²SCAN+rVV10 overbound by a mean 7% (0.9 eV). Removal energies haven't been checked against measurements, and aren't etch rates. They can jump by several eV between coverages, with how well the hole heals. Of about 1,600 whose remaining atoms another calculation also reached, a fifth were over 10% lower with the rest in its lowest known form. RPBE's removal energies can be far below the others'. In one test each on Si, TiN and HfO₂, relaxing the slabs in RPBE at its own volume raised them by 1, 5 and 19% (up to 0.65 eV), which closed under a fifth of that difference. A second search, twice as hard and from another seed, ended over 0.05 eV a cell above or below the first in 3 of 78 plain overlayers, and in 33 of 76 rebuilt layers. Those 33 differed by a median 3% of the mean reaction energy (0.04 eV), and four by over 10%. On the same structures and one k-point, VASP differed from our DFT code by a mean 0.7% in both 173 reaction energies (0.01 eV) and 100 removal energies (0.03 eV).", "lowest_structure_in_r²SCAN+rVV10": "The added atoms lie on the surface, and break none of its back bonds.", "reaction_energies_eV (negative is downhill)": [{"reaction": "1/2 H₂(g) → H(surface)", "mean_from_the_starting_surface": {"r²SCAN+rVV10": -0.16, "RPBE": 0.03, "rev-vdW-DF2": -0.06, "HSE06": -0.13}, "methods_on_its_sign": "too near zero to tell", "mean_from_4_to_6_in_the_cell": {"r²SCAN+rVV10": -0.24, "RPBE": -0.03, "rev-vdW-DF2": -0.12, "HSE06": -0.21}}, {"reaction": "H(g) → H(surface)", "mean_from_the_starting_surface": {"r²SCAN+rVV10": -2.5, "RPBE": -2.26, "rev-vdW-DF2": -2.49, "HSE06": -2.4}, "methods_on_its_sign": "they agree"}], "taking_off_an_atom": {"about": "The energy to take one atom of the surface into the gas, alone or with ligands from within 5 Å. PET-MAD-S ranked up to 12 unlike atoms that have enough within that reach, mostly with only their own and the nearest others, and DFT relaxed what the easiest of those left behind. That had no further search, so each value is an upper bound on its reaction's energy in this cell. A lone atom was taken from a modified site. Bonds and moves are net changes, since a like atom can drop into the hole. Only these products were tried.", "from_this_surface": [{"leaves_as": "GaH(g)", "its_unpaired_electrons_in_r²SCAN+rVV10": 0, "energy_eV": {"r²SCAN+rVV10": 4.44, "RPBE": 3.08, "rev-vdW-DF2": 3.58, "HSE06": 4.04}, "methods_on_the_sign": "they agree", "bonds_cut": {"As–Ga": 3}, "net_bonds_gained_by_the_rest": {"As–As": 1}, "its_ligands": "It had 1 of its 1 ligand already.", "atoms_tried": 4, "largest_move_of_the_rest_Å": 2.0}, {"leaves_as": "GaH₃(g)", "its_unpaired_electrons_in_r²SCAN+rVV10": 0, "energy_eV": {"r²SCAN+rVV10": 4.47, "RPBE": 2.95, "rev-vdW-DF2": 3.64, "HSE06": 4.12}, "methods_on_the_sign": "they agree", "bonds_cut": {"As–H": 2, "As–Ga": 3, "Ga–H": 1}, "net_bonds_gained_by_the_rest": {"As–As": 2, "As–Ga": -2}, "its_ligands": "It had none of its 3 ligands, and took 3 from other atoms.", "atoms_tried": 2, "largest_move_of_the_rest_Å": 1.11, "with_the_rest_in_its_lowest_known_form": {"about": "Another calculation reached a lower structure of the remaining atoms, by taking GaF₃ off the surface with added HF (3 in the cell). Getting there from this one may take several hops, which weren't calculated.", "energy_eV": {"r²SCAN+rVV10": 3.17, "RPBE": 1.96, "rev-vdW-DF2": 2.55, "HSE06": 2.81}}}, {"leaves_as": "AsH₃(g)", "its_unpaired_electrons_in_r²SCAN+rVV10": 0, "energy_eV": {"r²SCAN+rVV10": 2.85, "RPBE": 1.38, "rev-vdW-DF2": 2.04, "HSE06": 2.45}, "methods_on_the_sign": "they agree", "bonds_cut": {"As–Ga": 3, "Ga–H": 2}, "net_bonds_gained_by_the_rest": {"Ga–Ga": 2}, "its_ligands": "It had 1 of its 3 ligands, and took 2 from other atoms.", "atoms_tried": 1, "largest_move_of_the_rest_Å": 1.37}], "from_the_starting_surface": [{"leaves_as": "Ga(g)", "its_unpaired_electrons_in_r²SCAN+rVV10": 1, "energy_eV": {"r²SCAN+rVV10": 5.01, "RPBE": 3.89, "rev-vdW-DF2": 4.36, "HSE06": 4.7}, "methods_on_the_sign": "they agree", "bonds_cut": {"As–Ga": 3}, "net_bonds_gained_by_the_rest": {"As–As": 1}, "atoms_tried": 2, "largest_move_of_the_rest_Å": 1.27}]}, "the_modified_layer": {"about": "All in r²SCAN+rVV10, as means over each group. For the surface's own atoms, two numbers are the values before and after the modification. Bonds are judged by distance. A back bond joins two of the starting surface's atoms, other than H and terminal groups, and counts as broken once it's 25% longer or another atom has gone into it. ICOHP (more negative for a stronger covalent bond, and not a bond energy) and the bond order ICOBI come from our DFT code's own, still provisional projection, and compare only between bonds of the same elements. Bader's charges are left out where their basins are in doubt. Löwdin's depend on the projection, and show only trends.", "added_atoms": [{"atoms": "3 H, bonded to 1 As", "height_over_those_Å": 1.21, "Bader_charge_e": -0.22, "Löwdin_charge_e": 0.03, "H–As": {"length_Å": 1.511, "ICOHP_eV": -5.96, "ICOBI": 0.95}}, {"atoms": "3 H, bonded to 1 Ga", "height_over_those_Å": 1.3, "Bader_charge_e": -0.34, "Löwdin_charge_e": -0.07, "H–Ga": {"length_Å": 1.547, "ICOHP_eV": -5.9, "ICOBI": 0.92}}], "lowest_and_highest_added_atom_over_the_starting_top_Å": [0.85, 1.16], "mean_distance_to_the_nearest_like_added_atom_Å": {"H": 3.75}, "the_surface's_atoms": [{"atoms": "3 As, bonded to 1 H of the added atoms", "rise_Å": -0.36, "Bader_charge_e": [-0.63, -0.32], "change_of_Löwdin_charge_e": 0.19, "back_bonds_an_atom": {"before": 3.0, "kept": 3.0}, "kept_back_bonds": {"to": "Ga", "length_Å": [2.435, 2.451], "ICOHP_eV": [-5.25, -4.95], "ICOBI": [0.933, 0.816]}}, {"atoms": "3 Ga, bonded to 1 H of the added atoms", "rise_Å": 0.52, "Bader_charge_e": [0.68, 0.89], "change_of_Löwdin_charge_e": -0.12, "back_bonds_an_atom": {"before": 3.0, "kept": 3.0}, "kept_back_bonds": {"to": "As", "length_Å": [2.416, 2.454], "ICOHP_eV": [-5.45, -4.81], "ICOBI": [0.938, 0.808]}}], "broken_back_bonds_in_the_cell": 0}, "levels_eV": {"about": "The edges are the highest filled and lowest empty levels on the mesh, from the vacuum over the top face. The whole slab's are often states of its untreated back, so the upper half's take only levels with a third or more of their weight above about the starting slab's middle, and can jump by 1 eV or more as a level crosses that share. They are a thin slab's, which may be surface states, and aren't the bulk's ionisation energy or electron affinity.", "edges": {"r²SCAN+rVV10": {"before": {"whole_slab": [-5.17, -4.08], "upper_half": [-5.17, -4.08]}, "after": {"whole_slab": [-5.04, -3.83], "upper_half": [-5.04, -3.62]}}, "HSE06": {"before": {"whole_slab": [-5.33, -3.91], "upper_half": [-5.33, -3.91]}, "after": {"whole_slab": [-5.22, -3.66], "upper_half": [-5.22, -3.4]}}}, "rise_of_the_vacuum_level_over_the_held_atoms'_potential": {"r²SCAN+rVV10": -0.15, "RPBE": -0.09, "rev-vdW-DF2": -0.11, "HSE06": -0.13}}, "other_structures": {"others_that_r²SCAN+rVV10_relaxed_to_within_0.01_to_0.2_eV_a_cell": 0, "some_with_other_sites_or_bonds (which needn't be the next lowest)": [{"r²SCAN+rVV10_energy_above_this_one_eV_a_cell": 0.69, "added_atoms": "3 H bonded to 1 Ga; 2 H bonded to 1 As; 1 H bonded to 1 As, with at least one of those over 0.6 Å above it. Broken bonds of the surface's own: 0."}]}, "structure": {"about": "Relaxed in r²SCAN+rVV10, in Cartesian Å, and without its 36 deepest atoms.", "cell": [[11.98, 0.0, 0.0], [0.0, 11.295, 0.0], [0.0, 0.0, 28.0]], "added": ["H 0.00 4.71 11.62", "H 3.99 4.71 11.62", "H 7.99 4.71 11.62", "H 5.99 7.87 11.31", "H 9.98 7.87 11.31", "H 2.00 7.87 11.31"], "others": ["As 5.99 1.60 10.46", "As 2.00 1.59 10.46", "As 9.98 1.60 10.46", "Ga 0.00 5.54 10.32", "Ga 3.99 5.54 10.32", "Ga 7.99 5.54 10.32", "As 5.99 6.96 10.10", "As 9.98 6.96 10.10", "As 2.00 6.96 10.10", "Ga 3.99 0.43 9.78", "Ga 7.99 0.43 9.78", "Ga 0.00 0.43 9.78", "Ga 2.00 2.79 8.29", "Ga 5.99 2.79 8.29", "Ga 9.98 2.79 8.29", "As 0.00 4.22 8.25", "As 3.99 4.22 8.25", "As 7.99 4.22 8.25", "As 3.99 9.87 8.23", "As 7.99 9.87 8.23", "As 0.00 9.87 8.23", "Ga 2.00 8.47 8.19", "Ga 5.99 8.47 8.19", "Ga 9.98 8.47 8.19"]}, "run_times": ["r²SCAN+rVV10 relaxation of the starting surface in our DFT code, with other functionals' single points (60 atoms): 781 s on 16 vCPUs (AMD EPYC).", "r²SCAN+rVV10 relaxations of a gas in our DFT code, with other functionals' single points, 6 runs (1 to 4 atoms): 29 to 712 s each on 8 vCPUs (AMD EPYC, Intel Xeon).", "relaxations with the treatment undone, on the learned potential PET-MAD-S (1.6): 39 s on 16 vCPUs (Intel Xeon).", "r²SCAN+rVV10 relaxations of the surfaces that products leave behind, in our DFT code, with other functionals' single points (59 atoms): 2,454 s on 16 vCPUs (AMD EPYC).", "HSE06 single points in our DFT code, from r²SCAN+rVV10's states (60 atoms): 89 s on one H200.", "basin hopping on the learned potentials PET-MAD-XS and PET-MAD-S (1.6), 2 runs (66 atoms): 577 to 697 s each on 16 vCPUs (AMD EPYC, Intel Xeon).", "r²SCAN+rVV10 relaxations of a coverage's candidates in our DFT code, with other functionals' single points (66 atoms): 6,156 s on 16 vCPUs (AMD EPYC 9755).", "relaxations with a learned potential, and not DFT, 4 runs (66 atoms): 1 s each on one shared H100.", "r²SCAN+rVV10 relaxations of the surfaces that products leave behind, in our DFT code, with other functionals' single points (64 atoms): 5,222 s on 32 vCPUs (Intel Xeon).", "HSE06 single points in our DFT code, from r²SCAN+rVV10's states (64 atoms): 7,122 s on 32 vCPUs (AMD EPYC 9755).", "a look for atoms to remove, on the learned potential PET-MAD-S (1.6): 32 s on 32 vCPUs (AMD EPYC 9755)."]}